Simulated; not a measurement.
{"formula": "ScZr3Al2", "space_group": "Pnma", "property": "magnetic ground state among collinear orders", "method": {"name": "r²SCAN", "program": "dft", "known_error": "On metals with no moment on V to Ni or in an f shell in our tests, it told rightly whether a magnet has a net moment or is an antiferromagnet in 4 of 7, gave moments to 7 of 18 that have no magnetic order, and made weak magnets' moments several times too large. Its competing phases and elements may have used any of our builds. Put on one zero, their energies agreed within 0.13 meV per atom in nine of ten, but about one magnetic run in fifty ended in another state."}, "values": {"magnetic_order": "none", "kind_of_order_is_decided_in_this_method": false, "net_moment_μB_per_formula_unit": 0.0}, "structure": {"cell": {"a": 10.393, "b": 3.188, "c": 15.132}, "sites": [["Sc", "4c", 0.0453, 0.25, 0.0927], ["Zr", "4c", 0.0239, 0.25, 0.4131], ["Zr", "4c", 0.2202, 0.25, 0.9222], ["Zr", "4c", 0.337, 0.25, 0.2484], ["Al", "4c", 0.2112, 0.25, 0.5796], ["Al", "4c", 0.4027, 0.25, 0.7565]], "relaxed_in": "r²SCAN", "starting_structure": "a calculated one from the Alexandria database"}, "ground_state": {"method": "r²SCAN", "program": "dft", "energy_above_hull_meV_per_atom": 85}, "notes_on_the_results": {"notes": ["No lower state came from starting with parallel or opposed spins.", "Without a learned potential's first steps, moments of up to 0.08 μB survive, but gain under 1 meV per atom."]}}